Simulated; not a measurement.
{"formula": "MgNi3F8", "space_group": "R-3m", "property": "phonon spectrum", "method": {"name": "harmonic phonons by finite displacements in r²SCAN+U+rVV10", "program": "The DFT code for the forces and phonopy 4.13 for the interpolation, with our own scripts for the force constants and sums", "known_error": "In our tests of r²SCAN on magnetic insulators, mostly with a U, the highest optical frequency at Γ, without any longitudinal shift, was typically 1% from the measured one and at worst 35% (17 crystals), and the entropy, which lacks the spins' part, up to 22% too low (4)."}, "notes": ["The force constants are from frozen waves at 4 distinct wavevectors, on a superlattice that is at least 10 Å across.", "The LO–TO splitting is from Born charges and ε∞ found by perturbation theory with PBEsol+U, on the crystal as relaxed in PBEsol+U, with a U of 6.2 eV on Ni, so the longitudinal modes and the highest frequency are less sure than the rest.", "The optical frequencies at Γ are without the shift of the longitudinal modes.", "The sums over the modes are given whether or not the crystal survives to each temperature, and leave out anharmonicity, thermal expansion and the spins' part.", "An instability between the calculated wavevectors could be missed, as could a weak one to a uniform strain.", "The Debye temperature is that of a Debye spectrum with the same mean frequency, and can lie far from the usual one, which rests on the sound waves.", "The dispersion's lines are in the reciprocal axes of the conventional cell, and run from Γ up to the wave that doubles the primitive cell. A point with * is interpolated, which is least sure for the lowest branches, and can make a real mode imaginary. At ζ = 0 the longitudinal modes have their shift for that direction.", "Wavevectors q are in the reciprocal axes of the conventional cell.", "The remaining notes are on the crystal's structure and ground state.", "In our tests on five chlorides and bromides, the gap in r²SCAN with a U was up to 1.5 eV too narrow. We have tested no fluoride, whose gap may be several eV too narrow.", "r²SCAN+U+rVV10 can choose the wrong magnetic order, or give one to a crystal that really has none."], "caution": "Some of these results are doubtful; see the notes after them.", "structure": {"cell": {"a": 6.156, "c": 12.263}, "sites": [["Mg", "3a", 0, 0, 0], ["Ni", "9e", 0.5, 0, 0], ["F", "6c", 0, 0, 0.2547], ["F", "18h", 0.1657, 0.8343, 0.0769]], "relaxed_in": "r²SCAN+U+rVV10 (U = 2.4 eV on Ni)", "starting_structure": "a calculated one from the Alexandria database"}, "values": {"has_imaginary_modes": false, "highest_frequency_cm-1": 552, "optical_frequencies_at_gamma_cm-1": [112, 112, 115, 181, 192, 192, 260, 260, 270, 270, 271, 275, 275, 291, 291, 329, 329, 364, 364, 366, 376, 376, 377, 394, 406, 406, 409, 426, 442, 447, 447, 471, 471], "highest_longitudinal_frequency_at_gamma_cm-1": 552, "frequencies_at_zone_boundary_cm-1": {"q = (0, 0, 3/2)": [59, 59, 84, 137, 137, 148, 174, 183, 183, 269, 283, 283, 289, 294, 294, 318, 318, 323, 323, 325, 369, 369, 376, 379, 379, 386, 389, 396, 396, 407, 411, 430, 430, 458, 458, 484], "q = (1/2, 0, 1/2)": [75, 76, 99, 104, 109, 119, 177, 187, 212, 232, 250, 252, 299, 304, 310, 312, 317, 329, 331, 332, 334, 337, 351, 355, 376, 387, 403, 404, 414, 422, 429, 433, 435, 456, 491, 532], "q = (0, 1/2, 1)": [75, 77, 121, 128, 130, 131, 174, 184, 204, 240, 246, 270, 275, 278, 308, 310, 325, 342, 345, 345, 346, 352, 374, 384, 387, 390, 397, 401, 408, 418, 418, 418, 438, 449, 482, 484]}, "dispersion_cm-1": {"(ζ, 0, 0)": {"ζ = 0": [0, 0, 0, 112, 112, 115, 181, 192, 192, 260, 260, 270, 270, 271, 275, 275, 291, 292, 329, 329, 364, 366, 371, 376, 377, 394, 402, 406, 409, 426, 442, 447, 447, 460, 471, 552], "ζ = 3/4*": [66, 74, 111, 120, 121, 127, 159, 194, 201, 247, 268, 273, 290, 291, 303, 312, 312, 319, 321, 327, 362, 365, 366, 374, 374, 389, 399, 404, 407, 414, 422, 432, 433, 456, 471, 496], "ζ = 3/2": [75, 77, 121, 128, 130, 131, 174, 184, 204, 240, 246, 270, 275, 278, 308, 310, 325, 342, 345, 345, 346, 352, 374, 384, 387, 390, 397, 401, 408, 418, 418, 418, 438, 449, 482, 484]}, "(ζ, ζ, 0)": {"ζ = 0": [0, 0, 0, 112, 112, 115, 181, 192, 192, 260, 260, 270, 270, 271, 275, 275, 291, 292, 329, 329, 364, 366, 371, 376, 377, 394, 402, 406, 409, 426, 442, 447, 447, 460, 471, 552], "ζ = 1/3*": [76, 79, 95, 127, 137, 149, 151, 189, 203, 209, 264, 266, 289, 307, 308, 322, 323, 325, 330, 332, 338, 352, 355, 358, 385, 390, 401, 404, 415, 418, 421, 430, 436, 458, 485, 511], "ζ = 1/2": [75, 77, 121, 128, 130, 131, 174, 184, 204, 240, 246, 270, 275, 278, 308, 310, 325, 342, 345, 345, 346, 352, 374, 384, 387, 390, 397, 401, 408, 418, 418, 418, 438, 449, 482, 484]}, "(0, 0, ζ)": {"ζ = 0": [0, 0, 0, 112, 112, 117, 181, 192, 192, 260, 260, 270, 270, 271, 275, 275, 291, 291, 329, 329, 364, 364, 366, 376, 376, 394, 406, 406, 409, 426, 438, 447, 447, 463, 471, 471], "ζ = 3/4*": [42, 42, 60, 125, 125, 132, 177, 187, 187, 266, 272, 272, 280, 288, 288, 300, 301, 301, 324, 324, 368, 368, 369, 378, 378, 390, 398, 401, 401, 412, 433, 437, 437, 467, 467, 475], "ζ = 3/2": [59, 59, 84, 137, 137, 148, 174, 183, 183, 269, 283, 283, 289, 294, 294, 318, 318, 323, 323, 325, 369, 369, 376, 379, 379, 386, 389, 396, 396, 407, 411, 430, 430, 458, 458, 484]}}, "density_of_states": {"bin_width_cm-1": 40, "percent_of_modes": [0, 4, 7, 6, 5, 4, 7, 13, 14, 13, 16, 6, 3, 1]}, "mean_frequency_cm-1": 305, "mean_frequency_by_element_cm-1": {"Mg": 330, "Ni": 232, "F": 330}, "debye_temperature_of_the_mean_frequency_K": 586, "widest_gap_cm-1": 0, "zero_point_energy_meV_per_atom": 56.8, "vibrational_free_energy_meV_per_atom": {"50 K": 57, "100 K": 55, "200 K": 46, "298 K": 29, "600 K": -62, "1000 K": -240}, "vibrational_entropy_J_per_K_mol_atoms": {"50 K": 1.2, "100 K": 4.6, "200 K": 13.1, "298 K": 20.5, "600 K": 36.2, "1000 K": 48.6}, "isochoric_heat_capacity_J_per_K_mol_atoms": {"50 K": 2.6, "100 K": 7.8, "200 K": 16.7, "298 K": 20.5, "600 K": 23.7, "1000 K": 24.5}, "isochoric_specific_heat_at_298_K_J_per_g_K": 0.699, "mean_on_site_force_constant_N_per_m": {"Mg": 187, "Ni": 241, "F": 133}, "rms_displacement_along_one_axis_at_298_K_Å": {"Mg": 0.102, "Ni": 0.088, "F": 0.097}, "rms_displacement_along_one_axis_at_0_K_Å": {"Mg": 0.055, "Ni": 0.042, "F": 0.058}, "rms_displacement_by_axis_at_298_K_Å": {"Mg": {"c": 0.14, "perpendicular to c": 0.076}, "Ni": {"c": 0.114, "perpendicular to c": 0.071}, "F": {"c": 0.109, "perpendicular to c": 0.091}}}, "ground_state": {"method": "r²SCAN+U+rVV10", "program": "dft", "energy_above_hull_meV_per_atom": 106, "magnetic_order": "ferromagnetic", "kind_of_order_is_decided_in_this_method": false}, "notes_on_the_results": {"notes": ["The zone's boundary is listed only where a wave doubles the cell. The softest mode there has 53% of its kinetic energy on Ni and 41% on F, and moves the atoms mostly perpendicular to c.", "The spectrum has no gap wider than 6 cm⁻¹.", "The displacements are rough, since they rest on long waves that slide layers, chains or molecules past one another.", "The forces are those of its calculated ferromagnetic order at 0 K.", "The remaining notes are on the crystal's structure and ground state.", "The magnetic order is undecided, since the lowest states are too close to rank with confidence.", "The gap depends on the order: in r²SCAN+U+rVV10 and on the same k-points, another state, with opposed spins and no net moment, has a gap that is 0.16 eV wider."]}, "run_times": {"this_property": ["r²SCAN+U+rVV10 single point (12 atoms, 96 k-points, spin-polarised): 17 s on 4 vCPUs (Intel Xeon).", "r²SCAN+U+rVV10 single point, 40 runs (spin-polarised): from 10 s (12 atoms, 96 k-points) to 49 s (24 atoms, 48 k-points) on 16 vCPUs, summing to 17 min.", "PBEsol+U single point (12 atoms, 80 k-points, spin-polarised): 5 s on 4 vCPUs (Intel Xeon).", "PBEsol+U relaxation, 2 runs (12 atoms, spin-polarised): 8 s (4×4×4 k-mesh, 2 steps) and 16 s (80 k-points, 10 steps) on 4 vCPUs (Intel Xeon).", "PBEsol+U relaxation (12 atoms, 7×7×7 k-mesh, spin-polarised, 2 steps): 7 s on 16 vCPUs (Intel Xeon).", "PBEsol+U single point with band energies (12 atoms, 7×7×7 k-mesh, bands at 61 k-points, spin-polarised): 10 s on 16 vCPUs (Intel Xeon).", "PBEsol+U single point with band energies, 2 runs (12 atoms, 7×7×7 k-mesh, spin-polarised): 16 s (bands at 19 k-points) and 17 s (bands at 15 k-points) on 4 vCPUs (Intel Xeon).", "PBEsol+U DFPT permittivity and Born charges with their ground state (12 atoms, 4×4×4 k-mesh, further k-points of its own for the field's response, spin-polarised): 20 s on 16 vCPUs (Intel Xeon).", "phonopy, phonon spectrum and thermal properties from given force constants (12 atoms): 4 s on 4 vCPUs (Intel Xeon).", "phonopy, phonon density of states from given force constants (12 atoms): 2 s on 4 vCPUs (Intel Xeon).", "phonopy, phonon dispersion from given force constants (12 atoms): 1 s on 4 vCPUs (Intel Xeon).", "Together these used 4.7 vCPU-hours."]}}